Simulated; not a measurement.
{"formula": "CuO", "space_group": "C2/c", "property": "the optical frequencies, with the atoms that move in each", "method": {"name": "lattice dynamics at Γ, starting from the crystal as relaxed in HSE06+D3", "program": "our DFT code", "run_in": "HSE06+D3", "as_run": ["Our DFT code calculated the vibrations at Γ by perturbation theory in HSE06+D3, for the relaxed crystal, in its magnetic order and averaged over that order's domains. The force constants come from a coarser k-mesh than usual, on which soft polar vibrations come out too soft."], "in_general": "The harmonic frequencies at the zone centre of the primitive cell are calculated in the ground state's own method and magnetic order, for a metal or an insulator. They leave out the longitudinal shift, anharmonicity and the rest of the zone, so they can't show that a crystal is stable. Against 15 or more crystals' measurements, r²SCAN's and HSE06's highest frequency was typically 2 or 3% off, more if soft. Our DFT code gives the force constants, or VASP the forces on displaced atoms, from which our own scripts take them. The scripts impose the crystal's symmetry and the acoustic sum rule, and find the modes."}, "values": {"lowest_optical_vibration_at_Γ_in_cm⁻¹": 158, "highest_vibration_at_Γ_without_the_longitudinal_shift_in_cm⁻¹": 682}, "structure": {"cell": {"a": 4.578, "b": 3.471, "c": 5.103, "beta": 98.48}, "sites": [["Cu", "4c", 0.25, 0.25, 0], ["O", "4e", 0, 0.0691, 0.25]], "relaxed_in": "HSE06+D3", "starting_structure": "a measured one from the Crystallography Open Database"}, "notes_on_the_results": {"notes": ["Our DFT code calculated the vibrations at Γ by perturbation theory in HSE06+D3, for the relaxed crystal, in its magnetic order and averaged over that order's domains. The force constants come from a coarser k-mesh than usual, on which soft polar vibrations come out too soft.", "Optical vibrations at Γ in cm⁻¹, each with the element that has the largest share of its kinetic energy: 158 (94% Cu), 172 (91% Cu), 317 (100% O), 339 (99% Cu), 362 (100% O), 468 (70% O), 507 (74% O), 561 (80% O), 682 (100% O). In a polar crystal these are the transverse frequencies.", "Each element's frequency in cm⁻¹, if one of its atoms moved in every primitive cell, all in step, with the other atoms held, as a root mean square over sites and directions: Cu 245 and O 465. That leaves out the forces between an atom and its own copies, the nearest 2.9 Å away, so an atom that moved alone could be far faster. The root mean square of all the frequencies at Γ, with the three acoustic ones as zero, is 372 cm⁻¹."]}, "run_times": {"this_calculation": ["Our DFT code, HSE06+D3 DFPT Γ-point phonons with their ground state (8 atoms, 54 k-points, spin-polarised): 32 min on 16 vCPUs (Intel Xeon)."]}}